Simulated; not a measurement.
{"formula": "AgCdRhCl6", "space_group": "P-31c", "property": "spin–orbit splittings at the band edges", "method": {"name": "r²SCAN with spin–orbit coupling", "program": "dft", "known_error": "In our tests on 11 semiconductors with no atom heavier than tellurium, r²SCAN's split-off energies were typically 5% under the measured ones (in Carrier and Wei, arXiv:cond-mat/0403409), while its gaps are usually too narrow, and its spin splittings have had only one test against measurement (Sakano et al., arXiv:1205.3005)."}, "notes": ["The bands, and so the gap, were made self-consistent with spin–orbit coupling, with no atom moved.", "The crystal has an inversion, which with time reversal keeps every level twofold, so no band's spins are split.", "Coordinates of k are in the reciprocal axes of the conventional cell.", "The remaining notes are on the crystal's structure and ground state.", "r²SCAN puts Cu's and Ag's filled d levels too high, so such a compound's gap is typically 1 to 2 eV too narrow, and can close."], "structure": {"cell": {"a": 6.427, "c": 11.629}, "sites": [["Ag", "2b", 0, 0, 0], ["Cd", "2c", "1/3", "2/3", 0.25], ["Rh", "2d", "2/3", "1/3", 0.25], ["Cl", "12i", 0.0326, 0.3704, 0.6321]], "relaxed_in": "r²SCAN", "starting_structure": "a calculated one from the Alexandria database"}, "values": {"r²SCAN_gap_without_the_coupling_eV": 1.74, "r²SCAN_gap_with_the_coupling_eV": 1.71, "valence_top_at": "Γ", "conduction_bottom_at": "near k = (0.44, −0.21, 0.33)", "valence_spin_splitting_meV": 0, "valence_spin_splitting_coefficient_α_eV_Å": 0, "conduction_spin_splitting_meV": 0, "conduction_spin_splitting_coefficient_α_eV_Å": 0}, "ground_state": {"method": "r²SCAN", "program": "dft", "energy_above_hull_meV_per_atom": 13, "magnetic_order": "none"}, "notes_on_the_results": {"notes": ["Without the coupling, neither edge is a threefold level that lies clear of the other bands, so no split-off energy is given."]}, "run_times": {"this_property": ["r²SCAN+SOC single point with band energies (18 atoms, 32 k-points, with a search for the band edges over many further k-points): 23 s on 16 vCPUs (Intel Xeon)."]}}